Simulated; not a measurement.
{"material": "amorphous Mo₆₇Si₃₃", "nominal_atomic_percent": {"Mo": 67.0, "Si": 33.0}, "how_its_cells_were_made": "The learned potential PET-MAD-S 1.6 cooled 6 melts of about 100 atoms (starting temperature 2400 to 2900 K) at 26 to 32 K/ps, with its pressure corrected to DFT's, to 45% of their starting temperature, and then to 300 K in a few ps. VASP, in r²SCAN at one k-point, without spin, then relaxed each glass's atoms and volume at 0 K. So fast a quench leaves more disorder than a real glass has, and the composition may really crystallise or unmix.", "cell": "Number 2 of 6. One cell's values scatter about the glass's.", "atoms_in_the_cell": {"Mo": 67, "Si": 33}, "structure": {"method": "A learned potential's quench, relaxed in r²SCAN by VASP.", "cubic_cell_side_angstrom": 11.415, "positions_angstrom": {"Mo": [[3.58, 7.23, 7.67], [3.43, 9.76, 0.16], [9.04, 7.31, 4.23], [0.3, 7.33, 2.25], [3.03, 3.0, 1.96], [7.85, 10.0, 1.94], [6.34, 7.12, 8.71], [5.12, 9.39, 6.9], [2.6, 9.54, 2.95], [6.4, 7.05, 2.63], [5.23, 5.1, 1.27], [0.04, 3.27, 1.91], [7.43, 10.89, 6.16], [1.1, 2.24, 6.36], [9.5, 3.16, 7.09], [9.63, 0.97, 5.39], [9.71, 9.5, 6.82], [7.22, 10.0, 8.65], [3.76, 6.74, 10.42], [3.4, 7.33, 1.68], [11.29, 8.65, 9.16], [10.51, 9.71, 0.45], [5.89, 7.89, 0.21], [2.44, 9.33, 8.8], [8.61, 4.92, 9.23], [0.17, 5.47, 4.47], [9.93, 0.36, 2.38], [8.85, 7.62, 8.75], [4.21, 2.7, 7.72], [2.23, 1.51, 9.14], [6.84, 9.15, 4.29], [0.38, 10.96, 4.8], [7.51, 5.44, 6.73], [8.18, 8.84, 10.84], [7.96, 5.99, 0.17], [1.32, 5.3, 11.4], [2.76, 9.13, 5.61], [5.81, 2.71, 3.42], [4.82, 10.8, 4.52], [9.46, 5.4, 2.41], [2.27, 4.52, 8.67], [10.45, 7.0, 11.16], [7.07, 3.15, 10.83], [5.88, 10.85, 11.26], [1.32, 0.43, 1.67], [4.18, 5.16, 3.61], [10.94, 1.04, 10.95], [5.36, 6.74, 5.8], [4.36, 11.29, 9.02], [1.14, 7.02, 6.94], [3.84, 2.26, 5.0], [8.91, 2.76, 3.54], [2.72, 0.07, 6.77], [6.97, 2.28, 5.82], [3.75, 3.83, 10.64], [10.99, 5.64, 8.97], [7.21, 1.33, 1.63], [2.89, 4.89, 6.14], [9.95, 6.53, 6.68], [0.08, 0.35, 7.92], [6.99, 5.02, 3.99], [0.08, 3.09, 9.08], [6.89, 1.21, 8.63], [8.4, 0.34, 11.04], [0.03, 8.33, 4.75], [4.3, 0.5, 2.22], [2.33, 6.86, 4.31]], "Si": [[0.35, 4.55, 6.86], [9.75, 10.45, 9.44], [5.08, 1.96, 9.98], [5.2, 9.52, 2.1], [7.45, 4.0, 1.76], [1.84, 3.55, 4.15], [1.45, 8.13, 0.1], [3.3, 0.9, 11.38], [6.73, 3.56, 8.12], [5.23, 0.62, 6.69], [9.22, 4.74, 5.02], [9.29, 2.45, 0.92], [1.84, 5.26, 2.39], [5.9, 5.33, 10.31], [5.19, 2.53, 0.94], [0.12, 9.78, 2.63], [7.47, 8.12, 6.58], [10.28, 4.49, 11.3], [9.09, 7.84, 1.72], [9.35, 10.05, 4.23], [5.32, 4.18, 5.72], [0.77, 9.6, 6.94], [4.49, 8.13, 3.96], [1.49, 2.69, 11.31], [4.88, 8.94, 9.52], [7.48, 0.48, 3.89], [0.01, 1.93, 3.95], [9.03, 0.55, 7.72], [4.79, 5.14, 8.09], [9.12, 2.36, 9.57], [2.51, 0.47, 4.06], [1.16, 10.61, 10.57], [1.6, 6.9, 9.39]]}}, "density": {"method": "The volume that VASP's r²SCAN gave after the learned potential's quench.", "known_error": "Against 31 measured amorphous metals it was 3% high on average, and its root-mean-square error in a change was 9%.", "g_per_cm3": 8.21}, "resistivity": {"method": "Calculated by the Kubo–Greenwood formula, in r²SCAN without spin, by our plane-wave PAW DFT code, at 500 eV on a shifted 3×3×3 mesh. The formula's delta function is broadened to a half-width of 0.1 eV at 1/e of its height. The conductivity is averaged over the axes. The structure is VASP's relaxed one, with no thermal motion, so the temperature enters only by the Fermi function. Spin–orbit coupling, localisation beyond the cell, and a real sample's impurities, voids and surfaces are left out.", "known_error": "It narrowly missed our bar on 93 measured amorphous metals with under 40% of Mn, Fe and Co. It was about 10% low on average, and the root-mean-square error of the logarithm was 26% (32% among films), against 53% for one constant. By a split made afterwards, the 71 that are based on transition metals give 21% against 28%, with 83% of clearly different pairs in the right order, where our bar is 85%. All ten that measure over 300 µΩ cm came out at 0.4 to 0.7 of that. Only one of the 93 held nitrogen, and none was a boride or phosphide of an early transition metal.", "cautions": ["Some of these results are doubtful; see the notes after them."], "at_300_k_microohm_cm": 182.0, "at_other_broadenings_microohm_cm": {"0.05 eV": 186.0, "0.2 eV": 172.0, "0.4 eV": 155.0}, "notes_on_the_results": {"cautions": ["In this cell, Bragg reflections are stronger than in most of our glasses, and such partial order can lower the resistivity.", "In this cell, the program found no broadening at which the conductivity is level at 300 K.", "Among the checked alloys that were calculated at 100 to 200 µΩ cm, one constant did as well as this method (22%), so a small difference from another such alloy may not be real."]}}, "density_of_states": {"method": "Our sums over the same levels, in r²SCAN without spin, by our plane-wave PAW DFT code, each broadened by exp(−x²/s²) with s = 0.15 eV, and counting both spins.", "known_error": "It wasn't checked against measurements. A measured Sommerfeld coefficient is larger than the bare one, by the electrons' coupling to vibrations and spins.", "at_the_fermi_level_per_ev_and_atom": 0.61}, "run_times": ["r²SCAN ground state and Kubo–Greenwood sums in our DFT code (100 atoms): 198 s on 16 vCPUs (AMD EPYC)."]}